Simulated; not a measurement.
{"formula": "W3Ni2Ir2", "space_group": "Cmmm", "property": "optical response and colour of a metal", "method": {"name": "r²SCAN", "program": "dft", "known_error": "In our tests on 21 metals, its reflectance near 633 nm missed the measured one by 4 percentage points in the median, but by 19 to 28 in copper, TiN and AuAl₂, and in an earlier test by 38 in VN."}, "notes": ["The spectrum is that of independent particles, without local fields or spin–orbit coupling. The free electrons' damping isn't calculated, but taken as 0.1 eV. The transitions between bands are smeared by 0.1 eV, and their lifetimes, which would smooth peaks and dips, are left out.", "A reflectance is a flat surface's at normal incidence, and the colour is that of its mirror reflection in daylight. They and ε are means over polarisations. The film is free-standing and has that mean ε, and the sunlight is AM1.5G. The sphere is far smaller than the wavelength, and a value for a range is a mean over photon energy.", "The lowest plasmon is taken as the first energy at which ε₁ rises through zero with an ε₂ under 2, or under 5 if that zero is sharp. The strongest peak of energy loss can lie far higher. Over 8 eV ε₁ often grazes zero, so the plasmon can be many eV wide, and another zero could have counted. Its energy hasn't been tested against measurement."], "values": {"unscreened_plasma_energy_of_free_electrons_eV": 5.24, "least_unscreened_plasma_energy_over_polarisations_eV": 3.1, "polarisation_of_plasmon_and_onset": "along c", "lowest_plasmon_eV": 15.05, "interband_onset_eV": null, "reflectance_percent": {"450 nm": 61, "550 nm": 61, "633 nm": 62, "650 nm": 62}, "permittivity_at_633_nm": {"ε1": -0.71, "ε2": 34}, "interband_ε2": {"0.5 eV": 76, "0.75 eV": 55, "1 eV": 46, "1.25 eV": 41, "1.5 eV": 46, "2 eV": 33, "3 eV": 23, "5 eV": 13}, "plasmonic_quality_−ε1/ε2_at_633_nm": 0.02, "colour_CIELAB": {"L*": 83, "a*": 0, "b*": 0, "C*": 1}, "sunlight_absorbed_by_an_opaque_piece_percent": 35, "daylight_through_a_10_nm_film_percent": 13, "width_of_hyperbolic_range_eV": 0.0, "absorption_of_a_small_sphere_in_water_um2_per_um3": {"400 to 700 nm": 8.9, "700 to 1350 nm": 3.4}, "mean_interband_ε2_from_800_to_2500_nm": 49}, "structure": {"cell": {"a": 3.937, "b": 18.024, "c": 2.704}, "sites": [["W", "2a", 0, 0, 0], ["W", "4i", 0, 0.1558, 0], ["Ni", "4j", 0, 0.2839, 0.5], ["Ir", "4j", 0, 0.4238, 0.5]], "relaxed_in": "r²SCAN", "starting_structure": "a calculated one from the Alexandria database"}, "ground_state": {"method": "r²SCAN", "program": "dft", "energy_above_hull_meV_per_atom": 68, "magnetic_order": "none"}, "notes_on_the_results": {"notes": ["The free electrons' plasma energy is 5.24 eV (5.4 along a, 3.1 along b and 6.6 along c). The plasmon is given for light polarised along c, where the crystal conducts best. That polarisation's ε₁ first rises through zero at 1.14 eV, but with an ε₂ of 48 that is too damped to count as a plasmon. The lowest zero that is sharp, or has little loss, is the plasmon at 15.05 eV.", "For light polarised along c, the ε₂ of the transitions between bands is already over 1 at 0.3 eV, the lowest energy that is looked at, so no onset is given. A clear window, in which it stays under 1 just above the plasmon, is looked for only where the plasmon lies under 5 eV.", "At 633 nm, by axis, ε is 8.6 + 26i along a, 0.02 + 40i along b and −11 + 37i along c. Depending on the polarisation, it reflects 54% along a, 64% along b and 68% along c, a contrast of 14 points.", "The absorption of a small sphere of it in water has no strong, clear peak between 0.5 and 5 eV, but rises to 41 μm² per μm³ by 5 eV. The sphere's plasmon needs ε₁ near −3.5 and a small ε₂.", "From 1.46 eV to 2.79 eV, ε₁ is negative for one polarisation and positive for another, and that is the widest of several such stretches. But to count as hyperbolic it has to be larger in size than ε₂ in both, and no such range is 0.05 eV wide. Within that stretch it comes nearest at 2.00 eV, where ε is 9.1 + 26i along a, 0.14 + 39i along b and −11 + 35i along c."]}, "run_times": {"this_property": ["r²SCAN single point with independent-particle optics (7 atoms, 624 k-points, 312-point k-mesh for the optics, 124 bands, k·p interpolation between the k-points): 1.7 min on 4 vCPUs (Intel Xeon)."]}}